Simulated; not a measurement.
{"formula": "In2BiAs", "space_group": "I-42d", "property": "surface energy and work function", "of": {"face": "(1 0 1)", "terminations": ["half a plane of Bi, with In at 0.71 Å beneath it as cut", "half a plane of Bi, with In at 0.90 Å beneath it as cut"]}, "method": {"name": "r²SCAN+rVV10 on a slab", "program": "dft", "known_error": "In our r²SCAN tests, work functions were 0.2 eV too low on average and up to 0.7 (37 faces of 16 crystals), and five elements' mean surface energies within 21% of measurement; compounds' are untested."}, "notes": ["The surface stress is rough: in our test on one face of a metal, it went from 0.8 to 1.9 N/m with the mesh and the thickness.", "The cut leaves half of one plane on each side, and a face that ends in a whole plane can have very different values.", "The cut breaks 6.6 In–Bi (2.89 Å) and 2.2 In–As (2.65 Å) bonds per nm², for the two new faces together.", "The slab's two sides differ, so its energy and stress are their means, and any pair of numbers is in the order of the terminations.", "The slab is bare and stoichiometric. A learned potential (PET-OMat) chose its cut and starting positions, from which r²SCAN+rVV10 relaxed it, with its middle held. A reconstruction may have been missed, and no other thickness was tried.", "The values leave out spin–orbit coupling."], "caution": "Some of these results are doubtful; see the notes after them.", "values": {"mean_surface_energy_J_per_m2": 0.64, "work_function_eV": null, "mean_tensile_surface_stress_averaged_over_directions_N_per_m": 1.0, "outer_atoms_move_out_from_slab_middle_A": [{"Bi": -0.1}, {"Bi": -0.18}]}, "structure": {"cell": {"a": 6.406, "c": 12.705}, "sites": [["In", "8d", 0.2818, 0.25, 0.125], ["Bi", "4a", 0, 0, 0], ["As", "4b", 0, 0, 0.5]], "relaxed_in": "r²SCAN+rVV10", "starting_structure": "a calculated one from the Alexandria database", "slab": {"atoms": 48, "thickness_A": 17.2, "surface_cell": {"a": 6.41, "b": 14.23, "gamma": 90.0}}}, "ground_state": {"method": "r²SCAN+rVV10", "program": "dft", "energy_above_hull_meV_per_atom": 20, "magnetic_order": "none"}, "notes_on_the_results": {"notes": ["The crystal has next to no gap, but the slab has one of 0.50 eV, and its Fermi level is taken at the middle of that. So its levels are unreliable, and aren't given as values.", "Relaxing forms new Bi–As bonds of 2.85 Å.", "It moves In atoms by up to 1.3 Å, so the values are of a face that has rearranged, and may no longer end as it was cut.", "Another cut of this face gives 0.74 J/m², as the mean of its two sides.", "The remaining notes are on the crystal's structure and ground state.", "The ground state's bands, in r²SCAN+rVV10, touch or overlap only slightly, and that functional can close a real gap."]}, "run_times": {"this_property": ["The learned potential PET-OMat, first guess at the structure, which DFT may not use (8 atoms): 14 s on 4 vCPUs (AMD EPYC).", "The learned potential PET-OMat, screening and relaxations of candidate slabs, 3 runs (at most 128 atoms): from 59 s (1 face) to 6.4 min (13 faces) on 16 vCPUs, summing to 8.5 min.", "r²SCAN+rVV10 relaxation in a fixed cell, 4 runs (cell with vacuum): from 43 s (16 atoms, 36 k-points, 5 steps) to 10 min (48 atoms, 18 k-points, 12 steps) on 16 vCPUs (Intel Xeon), summing to 14 min.", "r²SCAN+rVV10 single point, 7 runs: from 30 s (16 atoms, 81 k-points, cell with vacuum) to 5.0 min (48 atoms, 36 k-points, cell with vacuum) on 16 vCPUs, summing to 11 min.", "r²SCAN+rVV10 single point (8 atoms, 735 k-points): 60 s on 4 vCPUs (Intel Xeon 6975P-C).", "r²SCAN+rVV10 single point with band energies, 3 runs (cell with vacuum): from 73 s (16 atoms, 81 k-points, bands at 16 k-points) to 7.9 min (48 atoms, 36 k-points, bands at 17 k-points) on 16 vCPUs, summing to 11 min.", "Together these used 12 vCPU-hours.", "These runs were for 4 cuts of its faces together."]}}